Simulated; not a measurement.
{"formula": "Pb3SnTe4", "space_group": "Pm-3m", "property": "core-level shift in X-ray photoemission", "of": {"line": "Pb 4f", "reference": "lead, in space group 225"}, "method": {"name": "r²SCAN without spin–orbit coupling, with a core electron taken out of one atom in a supercell of 32 atoms, and the valence electrons relaxed (ΔSCF). Our own script subtracts the reference crystal's result", "program": "VASP 6.6.1, with our DFT code and pydefect 0.10.1 for a charged supercell's images", "known_error": "In our tests on 31 lines of mostly covalent crystals with a gap and no oxygen or halogen, it missed the measured shifts by 0.3 eV on average, usually too high, and by about 0.9 in diamond, AlN and ZnS, while in ionic oxides most shifts were about 1 eV too high."}, "notes": ["The hole leaves the supercell charged. The screening part includes a correction of +0.07 eV for its periodic images, with the electrons' permittivity of 28.7 that our DFT code gives in r²SCAN.", "Counted from the valence band's top, as the known error's measurements of such crystals are too, a shift tells as much of that top as of the atom's charge. Counted from the Fermi level, as most spectra are, the line would lie higher by up to that top's real distance from the conduction band. The top is r²SCAN's, whose error differs between kinds of state, so a small shift between two crystals with unlike tops may be the functional's.", "If the valence band's top is mainly of the p states of Te, spin–orbit coupling would raise it, and the shift with it, by tenths of an eV.", "A positive shift is a higher binding energy than the reference's. The initial-state part is from the level's depth in the ground state, and the screening part is positive where the hole is screened less well than in the reference. Satellites, vibrations and surfaces are left out.", "The level's depth is from the crystal's own cell, and the screening part from two runs of the supercell with the same settings, with the hole and without. There the hole's atom is a species of its own, and the others may have softer PAW files.", "The reference was calculated at its measured structure.", "The remaining notes are on the crystal's structure and ground state.", "Without spin–orbit coupling, the gap in r²SCAN+rVV10 of a compound of Pb, Bi or Po can be far wider than the real one, as it is in PbTe and Bi₂Te₃.", "With spin–orbit coupling a gap in r²SCAN+rVV10 is usually too narrow, so it needn't be nearer the real one than the gap without."], "caution": "Some of these results are doubtful; see the notes after them.", "structure": {"cell": {"a": 6.454}, "sites": [["Pb", "3c", 0, 0.5, 0.5], ["Sn", "1a", 0, 0, 0], ["Te", "1b", 0.5, 0.5, 0.5], ["Te", "3d", 0.5, 0, 0]], "relaxed_in": "r²SCAN+rVV10", "starting_structure": "an ordered model of a disordered alloy, made by putting other elements into a structure from the Materials Project or the Crystallography Open Database and relaxing it with the learned potential PET-OMat"}, "values": {"binding_energy_from_the_valence_band_top_eV": 137.75, "binding_energy_shift_eV": 0.85, "initial_state_part_eV": 0.37, "screening_part_eV": 0.48, "counted_from": "the valence band's top", "reference_counted_from": "the Fermi level"}, "ground_state": {"method": "r²SCAN+rVV10", "program": "our DFT code", "energy_above_hull_meV_per_atom": 5, "magnetic_order": "none"}, "notes_on_the_results": {"notes": ["In r²SCAN, whose gaps are usually too narrow, the hole pulls an empty level down to the valence band, and 0.2 electrons fall into it. That makes the energy less sure than usual. If a real hole does so too, its line has satellites, and this is the energy of its best screened part."]}, "run_times": {"this_property": ["Our DFT code, r²SCAN DFPT permittivity and Born charges with their ground state (8 atoms, 128 k-points, 686-point k-mesh for the density and further k-points of its own for the field's response): 32 s on 16 vCPUs (AMD EPYC).", "pydefect, image-charge correction: 2 s on 4 vCPUs (AMD EPYC).", "Its runs, timed or not, include those on its reference."]}}